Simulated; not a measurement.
{"material": "amorphous Ge₄₂S₃₅Se₂₃", "family": "infrared chalcogenide glasses", "design": {"base": "Ge", "second": "Se", "second_percent": 23, "third": "S", "third_percent": 35, "fourth": null, "fourth_percent": 0}, "nominal_atomic_percent": {"Ge": 42.0, "S": 35.0, "Se": 23.0}, "method": "One cell of this glass, which learned potentials quenched from the melt and DFT then relaxed. One cell's values scatter about the glass's. The melts were cooled under a load, which was chosen to bring six trial glasses near their measured densities. So fast a quench leaves more disorder than a real glass has, and the composition may really crystallise or unmix. VASP then calculated the cells in r²SCAN+rVV10 at one k-point, without spin. A cell counts as relaxed if no force is over 0.15 eV/Å. A learned potential proposes how the ions follow a strain or a field, and directions in which it slides are pinned. That can leave one cell's modulus a fifth too high. The moduli are Voigt's averages, an upper bound. Neighbours are counted within 0.4 Å of the sum of their covalent radii but not across four-membered rings, and their means are over the atoms. The mean bond length averages each kind of bond's median. The formation energy is from the elements' crystals and molecules, whose runs had their own cutoff and k-meshes, with no correction. The electrons' responses are plain r²SCAN's. The spectrum is of independent electrons on a finer mesh, with the empty bands raised by HSE06's shift. Tauc's line is fitted where α is 100,000 to 400,000 per cm. The index is at 1550 nm, from that spectrum alone. The index leaves out the defects' absorption, below the Tauc gap or under 0.25 eV in r²SCAN. A nearly gapless cell's index can be a fifth from the others'.", "check_against_measurements": {"summary": "Against measurements on chalcogenide films and glasses, this method's mean error, and its root-mean-square error in a change, were: density 3% low and 4% (32 cases, and 1 with no value); Young's modulus 14% low and 20% (32 cases); index 7% high and 11% (18 cases); dielectric constant κ 4% high and 24% (8 cases, and 2 with no value); Tauc gap 22% low and 29% (27 cases). Over amorphous materials of all sorts, they were 1% high and 2% for 50 bond lengths, and 1% high and 13% for 53 coordination numbers. Between like materials the Tauc gap did no better than predicting no change. There were too few cases to judge dielectric constant κ. No formation energy or thermal conductivity was compared.", "properties": {"density": {"bar": "met", "least_change_taken_as_resolved": "10%"}, "Young's modulus": {"bar": "missed, with an error in a change of 20%, against a bar of 13% and 44% for predicting no change", "least_change_taken_as_resolved": "22%"}, "refractive index": {"bar": "missed, with an error in a change of 11%, against a bar of 3.5% and 22% for predicting no change", "least_change_taken_as_resolved": "13%"}, "mean bond length": {"bar": "missed, with an error in a change of 2.7% among films, against a bar of 2% and 22% for predicting no change", "least_change_taken_as_resolved": "4%"}, "mean coordination number": {"bar": "missed, with an error in a change of 13% (15% among films), against a bar of 10% and 69% for predicting no change", "least_change_taken_as_resolved": "17%"}}, "failed": {"Tauc gap, between like materials": "an error in a change of 29%, against a bar of 9% and 24% for predicting no change"}}, "atoms_in_the_cell": {"Ge": 42, "S": 35, "Se": 23}, "density_g_per_cm3": 3.826, "youngs_modulus_gpa": 25.878, "mean_coordination": 2.8, "mean_bond_length_angstrom": 2.346, "formation_energy_ev_per_atom": -0.197, "bulk_modulus_gpa": 19.015, "shear_modulus_gpa": 10.163, "failures": [], "structure_from_the_learned_potential": {"cubic_cell_side_angstrom": 13.687, "positions_angstrom": {"Ge": [[12.586, 2.84, 6.42], [10.967, 0.457, 8.596], [8.911, 4.566, 2.984], [10.062, 9.191, 7.962], [5.569, 0.559, 7.277], [8.763, 1.735, 5.697], [9.468, 10.965, 2.785], [4.682, 10.631, 6.573], [3.376, 7.074, 1.86], [9.801, 2.139, 10.764], [8.312, 8.777, 13.32], [10.048, 10.42, 0.348], [9.349, 4.056, 13.027], [3.896, 4.141, 9.627], [0.723, 12.638, 12.152], [4.472, 7.42, 8.868], [3.98, 6.425, 5.08], [12.987, 4.713, 11.599], [2.445, 6.466, 11.75], [0.391, 12.644, 7.799], [13.041, 11.544, 1.491], [1.587, 0.174, 5.117], [11.117, 6.406, 6.62], [6.105, 6.088, 0.128], [8.631, 11.432, 5.607], [5.693, 9.734, 1.644], [6.901, 10.3, 9.633], [1.896, 4.553, 6.732], [5.88, 12.964, 3.4], [12.993, 7.68, 9.571], [7.635, 12.383, 13.579], [0.263, 8.538, 2.928], [1.443, 9.98, 10.462], [2.231, 2.405, 12.514], [9.736, 6.436, 10.468], [4.345, 13.466, 0.008], [5.633, 3.537, 5.819], [12.593, 4.932, 3.779], [3.185, 0.065, 10.085], [11.431, 1.941, 2.506], [12.119, 8.234, 5.326], [4.078, 1.939, 4.154]], "S": [[11.1, 4.346, 2.004], [4.338, 12.038, 1.676], [3.254, 12.343, 12.058], [12.223, 12.376, 9.077], [11.597, 2.432, 9.442], [6.354, 0.312, 12.766], [13.168, 2.591, 4.129], [11.399, 10.052, 6.412], [1.129, 10.504, 2.368], [9.57, 12.079, 12.553], [6.582, 10.406, 13.154], [3.217, 1.594, 0.658], [8.729, 10.931, 8.219], [9.153, 2.141, 3.521], [7.524, 7.607, 1.381], [0.542, 9.105, 8.507], [8.35, 3.82, 10.982], [3.426, 8.457, 10.554], [3.841, 8.213, 3.772], [5.777, 1.527, 2.766], [6.026, 5.767, 5.519], [1.082, 1.093, 11.072], [7.758, 4.072, 0.868], [11.69, 8.328, 3.116], [0.579, 11.824, 5.795], [3.822, 3.297, 7.531], [10.804, 4.577, 5.439], [7.446, 13.629, 5.827], [8.101, 12.789, 2.016], [4.583, 5.251, 1.788], [1.922, 5.088, 9.891], [4.071, 13.492, 5.55], [2.117, 11.817, 9.024], [2.62, 4.79, 4.522], [0.085, 7.124, 11.641]], "Se": [[0.759, 8.242, 5.216], [12.297, 9.93, 13.559], [12.545, 5.682, 8.397], [10.568, 2.004, 13.001], [7.742, 7.658, 11.299], [5.444, 12.089, 8.506], [6.604, 10.317, 5.01], [1.012, 6.73, 1.604], [8.853, 0.289, 9.639], [8.986, 7.2, 7.254], [10.961, 0.75, 6.213], [1.014, 1.205, 7.411], [5.71, 5.611, 9.704], [0.228, 13.548, 0.658], [2.842, 6.973, 7.154], [6.083, 8.714, 7.79], [7.824, 3.443, 6.997], [10.83, 5.94, 12.777], [4.365, 2.824, 11.502], [10.995, 8.85, 10.199], [0.837, 4.04, 13.482], [11.532, 12.285, 3.133], [4.079, 8.525, 0.182]]}}, "structure_relaxed_by_dft": {"cubic_cell_side_angstrom": 13.75, "positions_angstrom": {"Ge": [[13.168, 2.857, 6.544], [10.936, 0.541, 8.52], [9.177, 4.577, 3.184], [10.057, 9.253, 8.03], [5.571, 0.581, 7.06], [8.86, 1.653, 5.719], [9.457, 11.022, 2.761], [4.74, 10.641, 6.732], [3.419, 7.052, 1.935], [9.922, 2.247, 10.768], [8.278, 8.8, 13.42], [10.03, 10.432, 0.325], [9.412, 4.115, 13.122], [3.885, 4.213, 9.609], [0.724, 12.704, 12.127], [4.551, 7.545, 8.924], [3.893, 6.346, 5.275], [13.049, 4.765, 11.661], [2.488, 6.512, 11.805], [0.361, 12.748, 7.833], [13.069, 11.527, 1.479], [1.556, 0.047, 5.024], [11.138, 6.422, 6.624], [6.198, 5.971, 0.176], [8.63, 11.495, 5.579], [5.66, 9.775, 1.695], [6.966, 10.517, 9.765], [1.596, 4.531, 6.813], [5.918, 13.063, 3.319], [13.055, 7.765, 9.641], [7.652, 12.442, 13.597], [0.272, 8.52, 2.976], [1.491, 10.066, 10.551], [2.235, 2.431, 12.496], [9.75, 6.444, 10.54], [4.346, 13.52, 13.64], [5.624, 3.398, 5.98], [12.799, 4.839, 3.971], [3.224, 0.078, 10.035], [11.509, 1.925, 2.536], [12.153, 8.254, 5.364], [4.132, 2.007, 4.114]], "S": [[11.303, 4.34, 2.09], [4.338, 12.14, 1.588], [3.297, 12.399, 11.987], [12.299, 12.619, 9.17], [11.555, 2.595, 9.176], [6.375, 0.293, 12.734], [13.292, 2.493, 4.166], [11.438, 10.071, 6.491], [1.117, 10.49, 2.344], [9.564, 12.053, 12.536], [6.568, 10.455, 13.278], [3.173, 1.547, 0.577], [8.794, 11.052, 8.286], [9.203, 2.135, 3.542], [7.48, 7.675, 1.432], [0.532, 9.228, 8.605], [8.383, 3.907, 11.103], [3.514, 8.571, 10.632], [3.84, 8.121, 3.886], [5.826, 1.583, 2.721], [5.967, 5.621, 5.538], [1.045, 1.12, 11.091], [7.879, 4.165, 0.961], [11.756, 8.334, 3.139], [0.491, 11.847, 5.844], [3.771, 3.261, 7.592], [10.932, 4.524, 5.562], [7.431, 13.663, 5.652], [8.167, 12.905, 1.954], [4.62, 5.207, 1.815], [1.921, 5.179, 9.931], [4.048, 13.557, 5.379], [2.107, 11.891, 9.042], [2.405, 4.811, 4.666], [0.085, 7.174, 11.701]], "Se": [[0.741, 8.299, 5.283], [12.288, 9.906, 13.646], [12.631, 5.798, 8.408], [10.676, 2.111, 13.085], [7.766, 7.756, 11.358], [5.509, 12.3, 8.561], [6.552, 10.406, 5.042], [1.037, 6.695, 1.679], [8.901, 0.345, 9.72], [9.017, 7.24, 7.311], [10.885, 0.456, 6.173], [1.238, 1.157, 7.334], [5.726, 5.674, 9.731], [0.226, 13.519, 0.618], [2.907, 7.22, 7.283], [6.248, 8.849, 7.986], [7.909, 3.375, 7.024], [10.879, 6.017, 12.873], [4.366, 2.893, 11.51], [11.013, 8.882, 10.256], [0.899, 4.089, 13.509], [11.568, 12.233, 3.156], [3.998, 8.589, 0.276]]}}, "run_times": ["melt and quench on a learned NEP in LAMMPS, and an anneal on PET-MAD-S 1.6, 6 runs (100 atoms): 811 to 1,187 s each on 4 vCPUs (AMD EPYC, Intel Xeon).", "r²SCAN+rVV10 relaxation in VASP, 6 runs (100 atoms): 498 to 3,436 s each on 16 vCPUs (AMD EPYC, Intel Xeon).", "r²SCAN response to a field in VASP, 4 runs (100 atoms): 1,685 to 3,660 s each on 16 vCPUs (AMD EPYC).", "r²SCAN+rVV10 force constants in VASP, 4 runs (100 atoms): 499 to 852 s each on 16 vCPUs (AMD EPYC).", "r²SCAN+rVV10 elastic constants in VASP, 6 runs (100 atoms): 751 to 1,366 s each on 16 vCPUs (AMD EPYC, Intel Xeon).", "HSE06 levels in VASP, 4 runs (100 atoms): 192 to 234 s each on 16 vCPUs (AMD EPYC).", "r²SCAN optical spectrum in VASP, 4 runs (100 atoms): 393 to 690 s each on 16 vCPUs (AMD EPYC, Intel Xeon)."]}